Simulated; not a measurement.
{"series": "The ions of Hf(CF3)₄₋ₙ(NMe2)ₙ, in the gas", "what_changes": "the number of CF3 ligands that NMe2 replaces, n", "about": "These values are gathered from the members' own records, and the series may have further members that aren't given here. A pair of members is compared in the methods that have both. The methods disagree on it if two put it in opposite orders, each by more than any stated margin, and it's otherwise too close to tell if one is within that margin. Signs are counted likewise. A percentage is null where the mean size is within the margin. Agreement between methods doesn't show that they're right.", "quantities": [{"quantity": "the vertical ionisation energy, in eV", "methods_and_checks": ["Single points in PySCF, in a triple-zeta basis with diffuse functions (quadruple zeta for CCSD(T)), on ωB97X-D3(BJ) structures, with a shared spin–orbit shift and, unless the value is vertical, zero-point energy. A member may never have been made. The check that follows covers only the members that are marked as within it. On 24 measured vertical ionisation energies of transition metals' compounds (d⁰ and d¹⁰ halides and oxides, metallocenes and two carbonyls), ωB97M-V is off by a mean of 0.22 eV (2.3%), which passes the limit of 5% that was set beforehand, as do its trends."], "members": [{"member": "Hf(CF3)(NMe2)3", "ωB97M-V": 8.41, "PBE0-D3(BJ)": 7.91, "r²SCAN-D4": 7.54, "B2GP-PLYP-D3(BJ)": 8.39}, {"member": "Hf(NMe2)4", "ωB97M-V": 7.58, "PBE0-D3(BJ)": 7.06, "r²SCAN-D4": 6.7, "B2GP-PLYP-D3(BJ)": 7.54}], "agreement": {"margin": 0.05, "all methods": {"on_each_member's_sign": {"agree": 2, "disagree": 0}, "on_each_pair's_order": {"agree": 1, "disagree": 0}}, "PBE0-D3(BJ) against ωB97M-V": {"on_each_member's_sign": {"agree": 2, "disagree": 0}, "on_each_pair's_order": {"agree": 1, "disagree": 0}, "mean_difference": -0.51, "mean_absolute_difference_as_percent_of_the_mean_size": 6.4, "mean_absolute_difference_in_changes_between_members_as_percent_of_their_mean_size": 2.4}, "r²SCAN-D4 against ωB97M-V": {"on_each_member's_sign": {"agree": 2, "disagree": 0}, "on_each_pair's_order": {"agree": 1, "disagree": 0}, "mean_difference": -0.875, "mean_absolute_difference_as_percent_of_the_mean_size": 10.9, "mean_absolute_difference_in_changes_between_members_as_percent_of_their_mean_size": 1.2}, "B2GP-PLYP-D3(BJ) against ωB97M-V": {"on_each_member's_sign": {"agree": 2, "disagree": 0}, "on_each_pair's_order": {"agree": 1, "disagree": 0}, "mean_difference": -0.03, "mean_absolute_difference_as_percent_of_the_mean_size": 0.4, "mean_absolute_difference_in_changes_between_members_as_percent_of_their_mean_size": 2.4}}}, {"quantity": "the adiabatic ionisation energy, in eV", "methods_and_checks": ["Single points in PySCF, in a triple-zeta basis with diffuse functions (quadruple zeta for CCSD(T)), on ωB97X-D3(BJ) structures, with a shared spin–orbit shift and, unless the value is vertical, zero-point energy. A member may never have been made. Each ion has the lowest form that any start reached. Other isomers weren't searched for, and may lie lower. The check that follows covers only the members that are marked as within it. On 23 measured adiabatic ionisation energies of transition metals' compounds (small oxides, carbonyls, Cp compounds and three monofluorides), ωB97M-V is off by a mean of 0.22 eV (2.9%), which passes the limit of 5% that was set beforehand, as do its trends."], "members": [{"member": "Hf(CF3)(NMe2)3", "note": "Hf(CF3)(NMe2)3⁺ has 1 stretched or broken C–F bond (3.51 Å), 1 new Hf–F contact at a bonding distance (1.90 Å) and 1 new C–N contact at a bonding distance (1.49 Å). So this value isn't comparable with an intact ion's.", "ωB97M-V": 6.06, "PBE0-D3(BJ)": 5.92, "r²SCAN-D4": 5.76, "B2GP-PLYP-D3(BJ)": 6.05}, {"member": "Hf(NMe2)4", "ωB97M-V": 6.95, "PBE0-D3(BJ)": 6.75, "r²SCAN-D4": 6.57, "B2GP-PLYP-D3(BJ)": 6.89}], "agreement": {"margin": 0.05, "all methods": {"on_each_member's_sign": {"agree": 2, "disagree": 0}, "on_each_pair's_order": {"agree": 1, "disagree": 0}}, "PBE0-D3(BJ) against ωB97M-V": {"on_each_member's_sign": {"agree": 2, "disagree": 0}, "on_each_pair's_order": {"agree": 1, "disagree": 0}, "mean_difference": -0.17, "mean_absolute_difference_as_percent_of_the_mean_size": 2.6, "mean_absolute_difference_in_changes_between_members_as_percent_of_their_mean_size": 6.7}, "r²SCAN-D4 against ωB97M-V": {"on_each_member's_sign": {"agree": 2, "disagree": 0}, "on_each_pair's_order": {"agree": 1, "disagree": 0}, "mean_difference": -0.34, "mean_absolute_difference_as_percent_of_the_mean_size": 5.2, "mean_absolute_difference_in_changes_between_members_as_percent_of_their_mean_size": 9.0}, "B2GP-PLYP-D3(BJ) against ωB97M-V": {"on_each_member's_sign": {"agree": 2, "disagree": 0}, "on_each_pair's_order": {"agree": 1, "disagree": 0}, "mean_difference": -0.035, "mean_absolute_difference_as_percent_of_the_mean_size": 0.5, "mean_absolute_difference_in_changes_between_members_as_percent_of_their_mean_size": 5.6}}}, {"quantity": "the adiabatic electron affinity, in eV", "methods_and_checks": ["Single points in PySCF, in a triple-zeta basis with diffuse functions (quadruple zeta for CCSD(T)), on ωB97X-D3(BJ) structures, with a shared spin–orbit shift and, unless the value is vertical, zero-point energy. A member may never have been made. Each ion has the lowest form that any start reached. Other isomers weren't searched for, and may lie lower. The check that follows covers only the members that are marked as within it. On 36 measured adiabatic electron affinities of transition metals' compounds (mostly oxides and carbonyls, with only two halides), ωB97M-V is off by a mean of 0.20 eV (9.8%), which passes the limit of 12% that was set beforehand, as do its trends."], "members": [{"member": "Hf(CF3)(NMe2)3", "note": "In ωB97M-V the anion lies above the neutral and a free electron, so it's at best metastable.", "ωB97M-V": -0.19, "PBE0-D3(BJ)": -0.18, "r²SCAN-D4": -0.12, "B2GP-PLYP-D3(BJ)": -0.26}, {"member": "Hf(NMe2)4", "note": "In ωB97M-V the anion lies above the neutral and a free electron, so it's at best metastable.", "ωB97M-V": -0.72, "PBE0-D3(BJ)": -0.66, "r²SCAN-D4": -0.55, "B2GP-PLYP-D3(BJ)": -0.73}], "agreement": {"margin": 0.05, "all methods": {"on_each_member's_sign": {"agree": 2, "disagree": 0}, "on_each_pair's_order": {"agree": 1, "disagree": 0}}, "PBE0-D3(BJ) against ωB97M-V": {"on_each_member's_sign": {"agree": 2, "disagree": 0}, "on_each_pair's_order": {"agree": 1, "disagree": 0}, "mean_difference": 0.035, "mean_absolute_difference_as_percent_of_the_mean_size": 7.7, "mean_absolute_difference_in_changes_between_members_as_percent_of_their_mean_size": 9.4}, "r²SCAN-D4 against ωB97M-V": {"on_each_member's_sign": {"agree": 2, "disagree": 0}, "on_each_pair's_order": {"agree": 1, "disagree": 0}, "mean_difference": 0.12, "mean_absolute_difference_as_percent_of_the_mean_size": 26.4, "mean_absolute_difference_in_changes_between_members_as_percent_of_their_mean_size": 18.9}, "B2GP-PLYP-D3(BJ) against ωB97M-V": {"on_each_member's_sign": {"agree": 2, "disagree": 0}, "on_each_pair's_order": {"agree": 1, "disagree": 0}, "mean_difference": -0.04, "mean_absolute_difference_as_percent_of_the_mean_size": 8.8, "mean_absolute_difference_in_changes_between_members_as_percent_of_their_mean_size": 11.3}}}, {"quantity": "the peak of the total cross section for ionisation by electrons, in Å²", "methods_and_checks": ["The binary-encounter-Bethe (BEB) model, on PySCF's Hartree–Fock orbitals with its threshold moved to DFT's ionisation energy, or on G₀W₀'s levels from ωB97X-D3(BJ). Both have core potentials beyond Ne. On 1 measured peak cross section of a transition metal's compound, BEB on Hartree–Fock's levels is off by 0.30 Å² (2.0%), but that is too few to judge."], "members": [{"member": "Hf(CF3)(NMe2)3", "BEB on Hartree–Fock's levels": 30.5, "BEB on G₀W₀'s levels": 35.0}, {"member": "Hf(NMe2)4", "BEB on Hartree–Fock's levels": 35.7, "BEB on G₀W₀'s levels": 40.8}], "agreement": {"BEB on G₀W₀'s levels against BEB on Hartree–Fock's levels": {"on_each_member's_sign": {"agree": 2, "disagree": 0}, "on_each_pair's_order": {"agree": 1, "disagree": 0}, "mean_difference": 4.8, "mean_absolute_difference_as_percent_of_the_mean_size": 14.5, "mean_absolute_difference_in_changes_between_members_as_percent_of_their_mean_size": 11.5}}}, {"quantity": "the mean static electronic polarisability, in Å³", "methods_and_checks": ["ωB97M-V without its VV10 term, in PySCF, with all electrons in x2c-TZVPPall and diffuse functions. The polarisability is the electronic part alone, from the dipole in small static fields. The check that follows covers only the members that are marked as within it. On 16 measured polarisabilities (of hydrides, halides, three metallocenes and OsO4), ωB97M-V is off by a mean of 0.31 Å³ (3.6%), which passes the limit of 6% that was set beforehand, as do its trends."], "members": [{"member": "Hf(CF3)(NMe2)3", "ωB97M-V": 24.0}, {"member": "Hf(NMe2)4", "ωB97M-V": 27.3}]}]}